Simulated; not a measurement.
{"material": "Al₀.₅₆₂₅Ga₀.₄₃₇₅N/Al₀.₁₈₇₅Ga₀.₈₁₂₅N on GaN(0001)", "family": "junctions of wurtzite nitrides and oxides", "design": {"substrate": "GaN", "face": "0001", "first": "Al0.5625Ga0.4375N", "second": "Al0.1875Ga0.8125N"}, "junction": "Al₀.₅₆₂₅Ga₀.₄₃₇₅N/Al₀.₁₈₇₅Ga₀.₈₁₂₅N on GaN(0001)", "substrate": "GaN", "face": "0001", "method": "VASP. Each layer is strained to the substrate's lattice and relaxed in r²SCAN+rVV10. Its band edges are HSE06's, plus the shift that spin–orbit coupling gives the valence edge in r²SCAN. A superlattice of the two, relaxed in r²SCAN, lines them up. An alloy's conduction edge is the centre of its lowest unfolded valley.", "check_against_measurements": {"summary": "Against ten measured wurtzite junctions, all with GaN or ZnO as one side, changes in the barrier for holes were worse than predicting none. That comes from ScAlN on GaN, which missed a second-hand value (Jin et al., 2020, as quoted by Lonergan et al., 2026) by 0.79 eV. Our DFT code gives the same barrier within 0.01, and the cause is unchecked. Scandium was left out of these rules after that was seen. The other nine missed by 0.07 on average, where their measured barriers average only 0.11 and none is over 0.25, so they miss the bar too. Of four barriers for electrons, two came out at about half the measured value, and one at over twice it. Larger barriers are unchecked, and the gaps weren't scored.", "properties": {"barrier for electrons": {"bar": "missed, with only four measured junctions against the six needed, which were 0.18 eV off on barriers that average 0.33", "least_change_taken_as_resolved": "0.35 eV"}, "barrier for holes": {"bar": "missed, with an error in a change of 0.25 eV, or 0.09 without one junction with scandium, where predicting no change has 0.17 and the bar is half of that", "least_change_taken_as_resolved": "0.35 eV"}}, "failed": {"barrier for holes, counting one junction with scandium, which was then left out of the family": "an error in a change of 0.25 eV, against a bar of 0.09 and 0.17 for predicting no change"}}, "limits": "The atoms are at rest and the interfaces abrupt. Each layer is taken as coherent and uniform, whether or not it could be grown so. This method's gaps are mostly too small, by up to about 0.3 eV in cubic III–V compounds, 0.5 in cubic II–VI ones and 0.9 in ZnO, so it can close a narrow gap that is really open. On this polar face the layers' polarisation gives them fields. The barriers are the steps at the interfaces, without those. An alloy's small cell can split its top valence bands without any strain, which lifts its valence edge. The small cell also mixes the valleys, so the conduction edge can lie 0.3 eV above the cell's lowest level, and is then uncertain by about 0.1. The line-up is the mean over two cuts of the alloy's cell, of which the first is shown.", "definition": "A barrier is the step in energy that a carrier meets in passing from the first layer into the second, as the mean of the superlattice's two interfaces. For electrons it is the second layer's conduction edge less the first's, and for holes the first layer's valence edge less the second's.", "barriers_eV": {"HSE06": {"electrons": -0.44, "holes": -0.201}, "HSE06 with spin–orbit coupling": {"electrons": -0.44, "holes": -0.205}}, "alignment_as_calculated": "of type I, with both carriers in the second layer, though its smaller barrier is near enough to zero for the method's error to change the type", "fields_along_0001_in_the_superlattices_layers_MV_per_cm": [1.7, -2.1], "first_layer": {"material": "Al0.5625Ga0.4375N", "cell": "one special quasirandom structure of 32 atoms", "unstrained_a_by_Vegards_law_A": 3.137, "mean_strain_in_plane_percent": 1.43, "strain_along_growth_axis_percent": -0.57, "mean_tensile_stress_in_plane_GPa": 6.7, "mean_bond_lengths_A": {"Al–N": 1.907, "Ga–N": 1.958}, "band_gap_eV": {"HSE06": 4.216, "HSE06 with spin–orbit coupling": 4.217}, "HSE06_valleys_above_conduction_edge_eV": {"Γ": [0.0], "U": [1.55, 1.55, 1.56], "K": [2.13], "M": [2.16, 2.17, 2.17]}, "r2SCAN_splitting_of_top_two_valence_bands_by_strain_and_the_cells_low_symmetry_eV": 0.149, "structure_before_relaxing": {"cell_A": [[6.364, 0.0, 0.0], [-3.182, 5.511, 0.0], [0.0, 0.0, 10.038]], "symbols": ["Al", "N", "Al", "N", "Ga", "N", "Al", "N", "Ga", "N", "Al", "N", "Al", "N", "Ga", "N", "Al", "N", "Ga", "N", "Al", "N", "Ga", "N", "Ga", "N", "Al", "N", "Al", "N", "Ga", "N"], "positions_A": [[0.0, 1.837, 1.255], [0.0, 1.837, 3.137], [1.591, 0.919, 3.764], [1.591, 0.919, 0.627], [0.0, 1.837, 6.274], [0.0, 1.837, 8.156], [1.591, 0.919, 8.783], [1.591, 0.919, 5.646], [-1.591, 4.593, 1.255], [-1.591, 4.593, 3.137], [0.0, 3.674, 3.764], [0.0, 3.674, 0.627], [-1.591, 4.593, 6.274], [-1.591, 4.593, 8.156], [0.0, 3.674, 8.783], [0.0, 3.674, 5.646], [3.182, 1.837, 1.255], [3.182, 1.837, 3.137], [4.773, 0.919, 3.764], [4.773, 0.919, 0.627], [3.182, 1.837, 6.274], [3.182, 1.837, 8.156], [4.773, 0.919, 8.783], [4.773, 0.919, 5.646], [1.591, 4.593, 1.255], [1.591, 4.593, 3.137], [3.182, 3.674, 3.764], [3.182, 3.674, 0.627], [1.591, 4.593, 6.274], [1.591, 4.593, 8.156], [3.182, 3.674, 8.783], [3.182, 3.674, 5.646]]}, "structure_after_relaxing": {"cell_A": [[6.364, 0.0, 0.0], [-3.182, 5.511, 0.0], [0.0, 0.0, 10.066]], "symbols": ["Al", "N", "Al", "N", "Ga", "N", "Al", "N", "Ga", "N", "Al", "N", "Al", "N", "Ga", "N", "Al", "N", "Ga", "N", "Al", "N", "Ga", "N", "Ga", "N", "Al", "N", "Al", "N", "Ga", "N"], "positions_A": [[0.008, 1.834, 1.248], [0.039, 1.856, 3.154], [1.594, 0.922, 3.758], [1.594, 0.955, 0.634], [0.009, 1.836, 6.264], [0.036, 1.815, 8.214], [1.596, 0.917, 8.791], [1.628, 0.901, 5.65], [-1.592, 4.598, 1.264], [-1.593, 4.593, 3.229], [-0.002, 3.669, 3.766], [-0.003, 3.639, 0.668], [-1.591, 4.597, 6.245], [-1.592, 4.638, 8.152], [-0.004, 3.68, 8.779], [-0.002, 3.709, 5.663], [3.175, 1.836, 1.251], [3.143, 1.86, 3.15], [4.77, 0.926, 3.756], [4.771, 0.957, 0.694], [3.175, 1.838, 6.261], [3.143, 1.815, 8.158], [4.765, 0.919, 8.789], [4.739, 0.904, 5.709], [1.593, 4.589, 1.264], [1.594, 4.55, 3.217], [3.184, 3.667, 3.775], [3.185, 3.636, 0.659], [1.592, 4.587, 6.244], [1.59, 4.594, 8.14], [3.184, 3.674, 8.77], [3.185, 3.669, 5.682]]}}, "second_layer": {"material": "Al0.1875Ga0.8125N", "cell": "one special quasirandom structure of 32 atoms", "unstrained_a_by_Vegards_law_A": 3.167, "mean_strain_in_plane_percent": 0.47, "strain_along_growth_axis_percent": -0.15, "mean_tensile_stress_in_plane_GPa": 2.3, "mean_bond_lengths_A": {"Al–N": 1.901, "Ga–N": 1.951}, "band_gap_eV": {"HSE06": 3.575, "HSE06 with spin–orbit coupling": 3.572}, "HSE06_valleys_above_conduction_edge_eV": {"Γ": [0.0], "U": [1.95, 1.97, 1.95], "K": [2.77], "M": [2.78, 2.81, 2.78]}, "r2SCAN_splitting_of_top_two_valence_bands_by_strain_and_the_cells_low_symmetry_eV": 0.005, "structure_before_relaxing": {"cell_A": [[6.364, 0.0, 0.0], [-3.182, 5.511, 0.0], [0.0, 0.0, 10.255]], "symbols": ["Al", "N", "Ga", "N", "Ga", "N", "Ga", "N", "Ga", "N", "Ga", "N", "Ga", "N", "Ga", "N", "Al", "N", "Ga", "N", "Ga", "N", "Ga", "N", "Ga", "N", "Al", "N", "Ga", "N", "Ga", "N"], "positions_A": [[0.0, 1.837, 1.282], [0.0, 1.837, 3.205], [1.591, 0.919, 3.846], [1.591, 0.919, 0.641], [0.0, 1.837, 6.409], [0.0, 1.837, 8.332], [1.591, 0.919, 8.973], [1.591, 0.919, 5.768], [-1.591, 4.593, 1.282], [-1.591, 4.593, 3.205], [0.0, 3.674, 3.846], [0.0, 3.674, 0.641], [-1.591, 4.593, 6.409], [-1.591, 4.593, 8.332], [0.0, 3.674, 8.973], [0.0, 3.674, 5.768], [3.182, 1.837, 1.282], [3.182, 1.837, 3.205], [4.773, 0.919, 3.846], [4.773, 0.919, 0.641], [3.182, 1.837, 6.409], [3.182, 1.837, 8.332], [4.773, 0.919, 8.973], [4.773, 0.919, 5.768], [1.591, 4.593, 1.282], [1.591, 4.593, 3.205], [3.182, 3.674, 3.846], [3.182, 3.674, 0.641], [1.591, 4.593, 6.409], [1.591, 4.593, 8.332], [3.182, 3.674, 8.973], [3.182, 3.674, 5.768]]}, "structure_after_relaxing": {"cell_A": [[6.364, 0.0, 0.0], [-3.182, 5.511, 0.0], [0.0, 0.0, 10.269]], "symbols": ["Al", "N", "Ga", "N", "Ga", "N", "Ga", "N", "Ga", "N", "Ga", "N", "Ga", "N", "Ga", "N", "Al", "N", "Ga", "N", "Ga", "N", "Ga", "N", "Ga", "N", "Al", "N", "Ga", "N", "Ga", "N"], "positions_A": [[-0.0, 1.835, 1.272], [-0.0, 1.837, 3.161], [1.592, 0.925, 3.822], [1.594, 0.958, 0.695], [0.0, 1.835, 6.41], [-0.0, 1.834, 8.36], [1.593, 0.921, 8.998], [1.591, 0.921, 5.773], [-1.593, 4.591, 1.283], [-1.626, 4.573, 3.236], [-0.0, 3.668, 3.833], [0.0, 3.636, 0.672], [-1.598, 4.591, 6.399], [-1.593, 4.596, 8.357], [-0.0, 3.674, 8.986], [0.0, 3.672, 5.783], [3.182, 1.838, 1.283], [3.182, 1.879, 3.182], [4.772, 0.925, 3.822], [4.77, 0.958, 0.695], [3.182, 1.842, 6.401], [3.182, 1.837, 8.351], [4.771, 0.921, 8.998], [4.773, 0.921, 5.773], [1.593, 4.591, 1.283], [1.626, 4.573, 3.236], [3.182, 3.668, 3.828], [3.182, 3.633, 0.667], [1.598, 4.591, 6.399], [1.593, 4.596, 8.357], [3.182, 3.672, 8.988], [3.182, 3.671, 5.726]]}}, "superlattice_before_relaxing": {"cell_A": [[6.364, 0.0, 0.0], [-3.182, 5.511, 0.0], [0.0, 0.0, 30.503]], "symbols": ["Al", "N", "Al", "N", "Ga", "N", "Al", "N", "Ga", "N", "Al", "N", "Al", "N", "Ga", "N", "Al", "N", "Ga", "N", "Al", "N", "Ga", "N", "Ga", "N", "Al", "N", "Al", "N", "Ga", "N", "Al", "N", "Al", "N", "Ga", "N", "Al", "N", "Al", "N", "Ga", "N", "Ga", "N", "Al", "N", "Al", "N", "Ga", "N", "Ga", "N", "Ga", "N", "Ga", "N", "Ga", "N", "Ga", "N", "Ga", "N", "Al", "N", "Ga", "N", "Ga", "N", "Ga", "N", "Ga", "N", "Al", "N", "Ga", "N", "Ga", "N", "Al", "N", "Ga", "N", "Ga", "N", "Ga", "N", "Al", "N", "Ga", "N", "Ga", "N", "Al", "N"], "positions_A": [[0.008, 1.834, 1.248], [0.039, 1.856, 3.154], [1.594, 0.922, 3.758], [1.594, 0.955, 0.634], [0.009, 1.836, 6.264], [0.036, 1.815, 8.214], [1.596, 0.917, 8.791], [1.628, 0.901, 5.65], [-1.592, 4.598, 1.264], [-1.593, 4.593, 3.229], [-0.002, 3.669, 3.766], [-0.003, 3.639, 0.668], [-1.591, 4.597, 6.245], [-1.592, 4.638, 8.152], [-0.004, 3.68, 8.779], [-0.002, 3.709, 5.663], [3.175, 1.836, 1.251], [3.143, 1.86, 3.15], [4.77, 0.926, 3.756], [4.771, 0.957, 0.694], [3.175, 1.838, 6.261], [3.143, 1.815, 8.158], [4.765, 0.919, 8.789], [4.739, 0.904, 5.709], [1.593, 4.589, 1.264], [1.594, 4.55, 3.217], [3.184, 3.667, 3.775], [3.185, 3.636, 0.659], [1.592, 4.587, 6.244], [1.59, 4.594, 8.14], [3.184, 3.674, 8.77], [3.185, 3.669, 5.682], [0.008, 1.834, 11.314], [0.039, 1.856, 13.221], [1.594, 0.922, 13.824], [1.594, 0.955, 10.701], [-1.592, 4.598, 11.33], [-1.593, 4.593, 13.295], [-0.002, 3.669, 13.832], [-0.003, 3.639, 10.734], [3.175, 1.836, 11.317], [3.143, 1.86, 13.217], [4.77, 0.926, 13.823], [4.771, 0.957, 10.761], [1.593, 4.589, 11.33], [1.594, 4.55, 13.284], [3.184, 3.667, 13.842], [3.185, 3.636, 10.725], [-0.0, 1.835, 16.371], [-0.0, 1.837, 18.261], [1.592, 0.925, 18.921], [1.594, 0.958, 15.794], [0.0, 1.835, 21.51], [-0.0, 1.834, 23.46], [1.593, 0.921, 24.097], [1.591, 0.921, 20.873], [-1.593, 4.591, 16.383], [-1.626, 4.573, 18.336], [-0.0, 3.668, 18.933], [0.0, 3.636, 15.772], [-1.598, 4.591, 21.499], [-1.593, 4.596, 23.457], [-0.0, 3.674, 24.085], [-0.0, 3.672, 20.883], [3.182, 1.838, 16.382], [3.182, 1.879, 18.281], [4.772, 0.925, 18.921], [4.77, 0.958, 15.794], [3.182, 1.842, 21.5], [3.182, 1.837, 23.451], [4.771, 0.921, 24.097], [4.773, 0.921, 20.873], [1.593, 4.591, 16.383], [1.626, 4.573, 18.336], [3.182, 3.668, 18.928], [3.182, 3.633, 15.767], [1.598, 4.591, 21.499], [1.593, 4.596, 23.457], [3.182, 3.672, 24.088], [3.182, 3.671, 20.826], [-0.0, 1.835, 26.64], [-0.0, 1.837, 28.53], [1.592, 0.925, 29.19], [1.594, 0.958, 26.063], [-1.593, 4.591, 26.652], [-1.626, 4.573, 28.604], [-0.0, 3.668, 29.201], [0.0, 3.636, 26.041], [3.182, 1.838, 26.651], [3.182, 1.879, 28.55], [4.772, 0.925, 29.19], [4.77, 0.958, 26.063], [1.593, 4.591, 26.652], [1.626, 4.573, 28.604], [3.182, 3.668, 29.196], [3.182, 3.633, 26.036]]}, "superlattice_after_relaxing": {"cell_A": [[6.364, 0.0, 0.0], [-3.182, 5.511, 0.0], [0.0, 0.0, 30.503]], "symbols": ["Al", "N", "Al", "N", "Ga", "N", "Al", "N", "Ga", "N", "Al", "N", "Al", "N", "Ga", "N", "Al", "N", "Ga", "N", "Al", "N", "Ga", "N", "Ga", "N", "Al", "N", "Al", "N", "Ga", "N", "Al", "N", "Al", "N", "Ga", "N", "Al", "N", "Al", "N", "Ga", "N", "Ga", "N", "Al", "N", "Al", "N", "Ga", "N", "Ga", "N", "Ga", "N", "Ga", "N", "Ga", "N", "Ga", "N", "Ga", "N", "Al", "N", "Ga", "N", "Ga", "N", "Ga", "N", "Ga", "N", "Al", "N", "Ga", "N", "Ga", "N", "Al", "N", "Ga", "N", "Ga", "N", "Ga", "N", "Al", "N", "Ga", "N", "Ga", "N", "Al", "N"], "positions_A": [[0.002, 1.834, 1.26], [0.035, 1.857, 3.158], [1.594, 0.922, 3.751], [1.589, 0.958, 0.669], [0.009, 1.837, 6.268], [0.036, 1.818, 8.217], [1.596, 0.919, 8.797], [1.629, 0.902, 5.645], [-1.6, 4.586, 1.249], [-1.596, 4.59, 3.216], [-0.002, 3.672, 3.764], [-0.002, 3.628, 0.656], [-1.591, 4.599, 6.249], [-1.592, 4.64, 8.154], [-0.004, 3.682, 8.79], [-0.001, 3.712, 5.66], [3.179, 1.842, 1.245], [3.145, 1.864, 3.143], [4.768, 0.924, 3.758], [4.774, 0.96, 0.679], [3.174, 1.839, 6.264], [3.143, 1.817, 8.16], [4.765, 0.921, 8.8], [4.737, 0.904, 5.709], [1.599, 4.584, 1.243], [1.595, 4.549, 3.201], [3.183, 3.668, 3.776], [3.184, 3.627, 0.595], [1.591, 4.588, 6.252], [1.59, 4.596, 8.145], [3.184, 3.675, 8.781], [3.184, 3.671, 5.681], [0.009, 1.835, 11.327], [0.04, 1.856, 13.23], [1.592, 0.928, 13.853], [1.594, 0.958, 10.705], [-1.592, 4.604, 11.348], [-1.591, 4.599, 13.315], [-0.001, 3.666, 13.85], [-0.003, 3.641, 10.745], [3.173, 1.835, 11.331], [3.142, 1.856, 13.229], [4.772, 0.931, 13.852], [4.771, 0.96, 10.769], [1.592, 4.594, 11.347], [1.591, 4.556, 13.3], [3.183, 3.665, 13.848], [3.185, 3.638, 10.738], [0.006, 1.837, 16.361], [0.004, 1.837, 18.253], [1.592, 0.922, 18.909], [1.593, 0.961, 15.757], [0.0, 1.834, 21.502], [0.0, 1.834, 23.461], [1.594, 0.921, 24.095], [1.591, 0.919, 20.868], [-1.594, 4.59, 16.358], [-1.626, 4.572, 18.32], [-0.0, 3.668, 18.919], [-0.001, 3.63, 15.742], [-1.597, 4.59, 21.491], [-1.593, 4.595, 23.457], [0.001, 3.674, 24.086], [0.0, 3.671, 20.877], [3.176, 1.84, 16.37], [3.179, 1.879, 18.272], [4.773, 0.924, 18.902], [4.771, 0.96, 15.811], [3.183, 1.841, 21.49], [3.183, 1.837, 23.45], [4.771, 0.921, 24.095], [4.774, 0.92, 20.864], [1.594, 4.583, 16.367], [1.626, 4.569, 18.325], [3.183, 3.667, 18.914], [3.183, 3.627, 15.735], [1.599, 4.591, 21.488], [1.594, 4.595, 23.455], [3.182, 3.672, 24.088], [3.183, 3.671, 20.818], [0.0, 1.834, 26.641], [-0.001, 1.833, 28.535], [1.591, 0.927, 29.205], [1.594, 0.958, 26.067], [-1.593, 4.593, 26.659], [-1.626, 4.574, 28.619], [-0.001, 3.663, 29.206], [0.001, 3.637, 26.05], [3.182, 1.837, 26.653], [3.182, 1.875, 28.557], [4.772, 0.928, 29.209], [4.77, 0.958, 26.068], [1.593, 4.594, 26.66], [1.626, 4.575, 28.623], [3.183, 3.663, 29.2], [3.182, 3.633, 26.046]]}, "run_times": ["r²SCAN+rVV10 relaxation of a strained layer in VASP, 2 runs (32 atoms): 1,131 to 2,095 s each on 16 vCPUs (AMD EPYC, Intel Xeon).", "r²SCAN and HSE06 levels of a strained layer in VASP, 2 runs (32 atoms): 1,163 to 1,889 s each on 16 vCPUs (AMD EPYC, Intel Xeon).", "r²SCAN levels of a strained layer, without and with spin–orbit coupling, in VASP, 2 runs (32 atoms): 733 to 968 s each on 16 vCPUs (AMD EPYC, Intel Xeon).", "r²SCAN relaxation of the superlattice in VASP, 2 runs (96 atoms): 1,029 to 1,664 s each on 60 vCPUs (Intel Xeon)."]}